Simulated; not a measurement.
{"formula": "LaTi11O20", "space_group": "P-1", "property": "Bader charges", "method": {"name": "r²SCAN+U (U = 1.4 eV on Ti), with Bader's analysis of the density", "program": "our DFT code", "known_error": "In our tests on over 100 crystals, our DFT code's and VASP's mean charges of an element differed by 0.01 e in the median, and by about 0.3 e at most, in perchlorates, where our DFT code's match a calculation with all the electrons."}, "notes": ["Sites are numbered by element in the order of the structure's list, and are given only where an element's atoms differ by 0.05 e or more.", "A Bader charge is not an oxidation state: in a salt it's usually smaller, and in an alloy it also counts how the atoms share the space.", "Our own script averages the atoms' charges, and gives any maximum of the density on a bond between two like atoms of a non-metal or metalloid to those atoms.", "The remaining notes are on the crystal's structure and ground state.", "r²SCAN+U can choose the wrong magnetic order, or give one to a crystal that really has none.", "A U can give moments to a compound with one d electron that really has none, as it does the metal SrVO₃, and VO₂, whose ions really pair."], "values": {"mean_charges_e": {"La": 2.25, "Ti": 2.17, "O": -1.31}, "charges_of_unlike_sites_e": {"Ti1": 2.07, "Ti2": 2.08, "Ti3": 2.08, "Ti4": 2.07, "Ti5": 2.08, "Ti6": 2.08, "Ti7": 2.28, "Ti8": 2.09, "Ti9": 2.38, "Ti10": 2.35, "Ti11": 2.34, "O1": -1.29, "O2": -1.32, "O3": -1.35, "O4": -1.37, "O5": -1.35, "O6": -1.34, "O7": -1.33, "O8": -1.31, "O9": -1.35, "O10": -1.3, "O11": -1.25, "O12": -1.33, "O13": -1.27, "O14": -1.26, "O15": -1.25, "O16": -1.34, "O17": -1.25, "O18": -1.27, "O19": -1.33, "O20": -1.3}, "mean_basin_volumes_Å3": {"La": 20.0, "Ti": 7.6, "O": 12.6}}, "structure": {"cell": {"a": 7.12, "b": 7.764, "c": 13.318, "alpha": 89.6, "beta": 92.59, "gamma": 104.5}, "sites": [["La", "2i", 0.0493, 0.1732, 0.2281], ["Ti", "2i", 0.1343, 0.3597, 0.7137], ["Ti", "2i", 0.1727, 0.5682, 0.0723], ["Ti", "2i", 0.1912, 0.2896, 0.9215], ["Ti", "2i", 0.1859, 0.4298, 0.4842], ["Ti", "2i", 0.1885, 0.0671, 0.5691], ["Ti", "2i", 0.1909, 0.9258, 1.0005], ["Ti", "2i", 0.1925, 0.8036, 0.4119], ["Ti", "2i", 0.467, 0.5663, 0.2892], ["Ti", "2i", 0.4805, 0.7867, 0.6306], ["Ti", "2i", 0.486, 0.71, 0.871], ["Ti", "2i", 0.4947, 0.0785, 0.7933], ["O", "2i", -0.0088, 0.5971, 0.1719], ["O", "2i", -0.0049, 0.1053, 0.6752], ["O", "2i", -0.0005, 0.1693, 0.4807], ["O", "2i", -0.002, 0.6831, 0.9687], ["O", "2i", 0.0084, 0.5559, 0.4014], ["O", "2i", 0.0235, 0.0429, 0.9039], ["O", "2i", 0.316, 0.3624, 0.3716], ["O", "2i", 0.3235, 0.9488, 0.6685], ["O", "2i", 0.3222, 0.3309, 0.6027], ["O", "2i", 0.3253, 0.8827, 0.8702], ["O", "2i", 0.3268, 0.6849, 0.5198], ["O", "2i", 0.326, 0.4382, 0.1702], ["O", "2i", 0.3272, 0.5361, 0.9536], ["O", "2i", 0.3396, 0.823, 0.0984], ["O", "2i", 0.3377, 0.179, 0.0283], ["O", "2i", 0.3381, 0.2532, 0.7975], ["O", "2i", 0.3394, 0.0405, 0.4449], ["O", "2i", 0.3465, 0.7672, 0.3064], ["O", "2i", 0.3525, 0.6033, 0.7318], ["O", "2i", 0.3699, 0.1122, 0.2331]], "relaxed_in": "r²SCAN+U (U = 1.4 eV on Ti)", "starting_structure": "a guess, made by putting other elements into another crystal's structure, and relaxing or resizing it with learned potentials"}, "ground_state": {"method": "r²SCAN+U", "program": "our DFT code", "energy_above_hull_meV_per_atom": 15, "magnetic_order": "antiferromagnetic"}, "run_times": {"this_property": ["Our DFT code, r²SCAN+U single point with Bader charges (64 atoms, 64 k-points, spin-polarised): 17 min on 16 vCPUs (AMD EPYC)."]}}